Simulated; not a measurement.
{"formula": "LiMnTiF6", "space_group": "P321", "property": "lattice thermal conductivity", "of": {"temperature_K": 300}, "method": {"name": "harmonic phonons by finite displacements in r²SCAN+U", "program": "Our DFT code for the forces and phonopy 4.13 for the interpolation, with our own scripts for the force constants and sums", "known_error": "In our tests of r²SCAN, 11 of 136 crystals with a measured structure had an imaginary mode, and in 7 crystals whose lowest mode was at 20i to 73i cm⁻¹, VASP's lay within 9 cm⁻¹ of it."}, "notes": ["The remaining notes are on the crystal's structure and ground state.", "In our tests on five chlorides and bromides, the gap in r²SCAN with a U was up to 1.5 eV too narrow. We have tested no fluoride, whose gap may be several eV too narrow.", "r²SCAN+U can choose the wrong magnetic order, or give one to a crystal that really has none."], "caution": "The crystal's structure or ground state is in some doubt; see the notes after the results.", "values": {"conductivity_W_per_m_K": null}, "structure": {"cell": {"a": 8.721, "c": 4.733}, "sites": [["Li", "1a", 0, 0, 0], ["Li", "2d", "1/3", "2/3", 0.4964], ["Mn", "3e", 0.641, 0, 0], ["Ti", "3f", 0.3099, 0, 0.5], ["F", "6g", 0.1114, 0.5298, 0.7314], ["F", "6g", 0.1114, 0.2223, 0.7654], ["F", "6g", 0.2256, 0.4404, 0.2782]], "relaxed_in": "r²SCAN+U (U = 1.7 eV on Mn and 1.4 eV on Ti)", "starting_structure": "a calculated one from the Materials Project"}, "ground_state": {"method": "r²SCAN+U", "program": "our DFT code", "energy_above_hull_meV_per_atom": 0, "magnetic_order": "ferrimagnetic", "kind_of_order_is_decided_in_this_method": false}, "notes_on_the_results": {"notes": ["No conductivity was calculated, since the Boltzmann equation needs every phonon to be real.", "There are imaginary modes at 2 of the 4 wavevectors that were calculated. The lowest calculated mode is 19i cm⁻¹ at Γ. It has 85% of its kinetic energy on F. Li moves furthest. So the crystal would probably distort at 0 K, unless zero-point motion prevents it. Heat can make such a structure stable, which harmonic phonons can't show. The interpolation between the waves goes down to 42i cm⁻¹, which may be its own error.", "The remaining notes are on the crystal's structure and ground state.", "The magnetic order is undecided, since the lowest states are too close to rank with confidence."]}, "run_times": {"this_property": ["Our DFT code, r²SCAN+U single point, 129 runs (spin-polarised): from 25 s (27 atoms, 96 k-points) to 3.6 min (54 atoms, 48 k-points) on 16 vCPUs (AMD EPYC), summing to 4.1 h.", "Our DFT code, PBEsol+U single point, 2 runs (27 atoms, 36 k-points, spin-polarised): 18 to 29 s each on 4 vCPUs (AMD EPYC).", "Our DFT code, PBEsol+U single point (27 atoms, 180 k-points, spin-polarised): 25 s on 16 vCPUs (AMD EPYC).", "Our DFT code, PBEsol+U search for the lowest filling of the orbitals (27 atoms, 9 k-points, spin-polarised, light settings): 75 s on 4 vCPUs (AMD EPYC).", "Our DFT code, PBEsol+U relaxation (27 atoms, 36 k-points, spin-polarised, 5 steps): 18 s on 16 vCPUs (AMD EPYC).", "Our DFT code, PBEsol+U single point with band energies, 2 runs (27 atoms, 180 k-points, spin-polarised): 37 s (bands at 37 k-points) and 41 s (bands at 57 k-points) on 16 vCPUs (AMD EPYC).", "Our DFT code, PBEsol+U DFPT permittivity and Born charges with their ground state (27 atoms, 36 k-points, spin-polarised): 3.8 min on 16 vCPUs (AMD EPYC).", "phonopy, phonon spectrum and thermal properties from given force constants (27 atoms): 18 s on 4 vCPUs (Intel Xeon).", "phonopy, phonon density of states from given force constants (27 atoms): 6 s on 4 vCPUs (Intel Xeon).", "Together these used 68 vCPU-hours."]}}